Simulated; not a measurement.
{"material": "amorphous La₂Hf₂O₇", "defect": "Y in place of La", "method": "These results are calculated by density functional theory, in the hybrid HSE06 unless a key names another functional. The film is modelled by 6 periodic cells, with no surface, which were chosen from 8 for a low energy and a wide gap. First the learned potential PET-MAD-S 1.6 quenched them from the melt at about 80 K/ps, with springs to keep hot anions from pairing. r²SCAN then aged each by keeping whichever of over 100 local disturbances lowered it, and r²SCAN+rVV10 relaxed it to zero stress. Plain r²SCAN then relaxed its atoms once more. Each site is a random La atom of a cell. The film only relaxes about the defect, and isn't melted or annealed with it, so an impurity that was there during growth may be bonded otherwise. Our plane-wave PAW DFT code relaxed each charge at fixed volume and spin, first in r²SCAN (500 eV) from distorted starts and from the neighbouring charges' structures, and then in HSE06 (450 eV) from the best of those, at Γ. Spin–orbit coupling and zero-point motion are left out. Charged cells have Kumagai and Oba's correction, and vertical levels that of Gake et al., both in our own code, with the film's dielectric constants from perturbation theory in r²SCAN, at Γ in one to three of its cells.", "known_error": "In our tests, mostly on vacancies, H and main-group guests in oxides and nitrides, a site's thermodynamic level in HSE06 moved by 0.05 eV in VASP at the same structures (root mean square), by 0.2 in a cell four times as large, and by 0.2 with 60% more starts, which moved a mean of six sites by 0.1. Most hardly moved, and a few by 1 eV or more. Those starts moved HSE06's vertical levels by 0.4 eV, and formation energies in both HSE06 and r²SCAN by 0.2, apart from two sites in Si₃N₄. Where we compared them, HSE06's gaps of such cells lay from about 1.5 eV under measured ones (SiO₂ and AlN) to about 1 over (Nb₂O₅), so whether a level near an edge is in a real film's gap isn't settled.", "check_against_measurements": "In HSE06, eleven vertical levels in amorphous oxides were 0.9 eV from measured absorption, photoemission and detrapping energies (root mean square), which misses our bar of 0.6, though an absorption also has the attraction that these leave out. The error in a change was 1.2 eV, against 2.1 for predicting none. HSE06's thermodynamic levels in two silicate glasses failed against redox potentials in melts: under 80% of pairs were in order, and changes were worse than predicting none. A melt compensates each charge and these cells don't, and the errors follow the defect's charge, by about 1 eV for each unit.", "definitions": "A level is the Fermi level at which two relaxed charges are equal in energy, whatever barrier lies between them. A vertical level keeps the atoms of its first charge, and has no attraction between electron and hole. Each method's edges are its own highest filled and lowest empty levels of the same cell with nothing added. They can be tail states, and they and the film's own traps can lie on the miscoordinated atoms that a fast quench leaves. U is the level at which a charge gains an electron less that at which it loses one. It is given only at sites where every carrier is on or beside the defect, and the spin on the Y changes in both steps with no bond between anions made or broken, so its mean needn't be the difference of the mean levels. A carrier counts as spread if under about half of it lies in a sphere of 15 atoms' volume. So small a cell can't hold a shallow, hydrogen-like state. A state with no unpaired electron is spin-restricted. Each method has its own state of each charge, which is the lowest that it found, except that one with a spread carrier has to be 0.7 eV lower to count, and one with a carrier trapped elsewhere 0.5 eV. Charges that weren't tried can be lower, as the film itself can trap further carriers. A bond is any contact within 0.45 Å of the covalent radii's sum that no third atom bridges at over 80°. Formation energies have the Fermi level at the method's own valence edge, and exchange atoms with hcp Y and double hcp La. They leave out what the glass itself gained, where undoing the defect shows a gain. If the Y held all the change, its formal valence would be the charge plus 3.", "charges_tried": ["+1", "0", "−1"], "sites": 6, "levels": [{"charges": "+1/0", "above_valence_edge_in_hse06_ev": {"mean": 0.71, "standard_deviation": 0.14, "sites": 6}, "below_conduction_edge_in_hse06_ev": {"mean": 4.62, "standard_deviation": 0.16, "sites": 6}, "above_valence_edge_by_site_in_hse06_ev": [0.63, 0.73, 0.51, 0.71, 0.74, 0.94], "above_valence_edge_where_all_carriers_are_on_or_beside_the_defect_in_hse06_ev": {"mean": 0.61, "standard_deviation": 0.1, "sites": 3}, "above_valence_edge_in_r2scan_ev": {"mean": 0.15, "standard_deviation": 0.07, "sites": 6}, "notes_on_hse06": ["At 3 of the 6 sites the spin changes on the atoms beside the Y, and hardly on the Y itself.", "At 3 of the 6 sites a carrier lies mainly on the film's atoms beyond the defect's first neighbours at charge +1, in a trap that the film has anyway or that the defect made."]}, {"charges": "0/−1", "above_valence_edge_in_hse06_ev": {"mean": 4.84, "standard_deviation": 0.24, "sites": 6}, "below_conduction_edge_in_hse06_ev": {"mean": 0.5, "standard_deviation": 0.18, "sites": 6}, "above_valence_edge_by_site_in_hse06_ev": [4.75, 4.66, 4.66, 5.13, 5.16, 4.67], "above_valence_edge_where_all_carriers_are_on_or_beside_the_defect_in_hse06_ev": {"mean": 4.9, "standard_deviation": 0.33, "sites": 2}, "above_valence_edge_in_r2scan_ev": {"mean": 3.91, "standard_deviation": 0.19, "sites": 6}, "notes_on_hse06": ["At 4 of the 6 sites a carrier lies mainly on the film's atoms beyond the defect's first neighbours at charge −1, in a trap that the film has anyway or that the defect made."]}], "vertical_levels": [{"from_charge": "+1", "to_charge": "0", "above_valence_edge_in_hse06_ev": {"mean": 2.23, "standard_deviation": 0.16, "sites": 3}, "below_conduction_edge_in_hse06_ev": {"mean": 3.1, "standard_deviation": 0.11, "sites": 3}, "above_valence_edge_by_site_in_hse06_ev": [2.06, null, 2.37, 2.27, null, null], "notes_on_hse06": ["At 3 of the 6 sites there is no value, as a carrier lay away from the defect, the orbital nearest the gap wasn't the defect's, the changed state wasn't found on it, or a calculation failed. The mean leaves such sites out."]}, {"from_charge": "−1", "to_charge": "0", "above_valence_edge_in_hse06_ev": {"mean": 3.52, "standard_deviation": 0.16, "sites": 2}, "below_conduction_edge_in_hse06_ev": {"mean": 1.77, "standard_deviation": 0.31, "sites": 2}, "above_valence_edge_by_site_in_hse06_ev": [null, 3.64, null, 3.41, null, null], "notes_on_hse06": ["At 4 of the 6 sites there is no value, as a carrier lay away from the defect, the orbital nearest the gap wasn't the defect's, the changed state wasn't found on it, or a calculation failed. The mean leaves such sites out."]}], "states_in_hse06": [{"charge": "+1", "sites_by_where_its_carriers_lie": {"on or beside the defect": 3, "some trapped elsewhere in the film": 3}, "sites_where_it_is_the_lowest_of_the_charges_tried_somewhere_in_the_gap": 6, "sites_by_unpaired_electrons": {"1": 6}, "sites_by_element_with_most_spin": {"O": 6}, "the_guests_spin_and_bonds_are_of": "the 3 of these sites with no carrier elsewhere", "spin_on_the_added_Y_where_the_state_has_unpaired_electrons": {"mean": -0.01, "standard_deviation": 0.0, "sites": 3}, "bonds_of_the_added_Y": {"O": {"mean_number": 7.0, "mean_length_angstrom": 2.36}}, "formation_energy_in_r2scan_ev": {"mean": -0.26, "standard_deviation": 0.24, "sites": 6}}, {"charge": "0", "sites_where_it_is_the_lowest_of_the_charges_tried_somewhere_in_the_gap": 6, "sites_by_unpaired_electrons": {"0": 6}, "bonds_of_the_added_Y": {"O": {"mean_number": 6.5, "mean_length_angstrom": 2.37}}, "formation_energy_in_r2scan_ev": {"mean": -0.11, "standard_deviation": 0.28, "sites": 6}}, {"charge": "−1", "sites_by_where_its_carriers_lie": {"some trapped elsewhere in the film": 4, "on or beside the defect": 2}, "sites_where_it_is_the_lowest_of_the_charges_tried_somewhere_in_the_gap": 6, "sites_by_unpaired_electrons": {"1": 6}, "sites_by_element_with_most_spin": {"La": 4, "Y": 1, "Hf": 1}, "the_guests_spin_and_bonds_are_of": "the 2 of these sites with no carrier elsewhere", "spin_on_the_added_Y_where_the_state_has_unpaired_electrons": {"mean": 0.27, "standard_deviation": 0.04, "sites": 2}, "bonds_of_the_added_Y": {"O": {"mean_number": 7.0, "mean_length_angstrom": 2.46}}, "formation_energy_in_r2scan_ev": {"mean": 3.8, "standard_deviation": 0.42, "sites": 6}}], "film": {"cells": 6, "atoms_in_a_cell": {"Hf": 20, "La": 20, "O": 70}, "atoms_of_all_its_cells_by_number_of_bonds_in_r2scan": {"Hf": {"5": 11, "6": 97, "7": 12}, "La": {"5": 4, "6": 22, "7": 49, "8": 41, "9": 4}, "O": {"2": 1, "3": 117, "4": 283, "5": 19}}, "density_in_r2scan_rvv10_g_per_cm3": 7.65, "static_dielectric_constant_in_r2scan": 21.95, "electronic_dielectric_constant_in_r2scan": 4.19, "gap_in_hse06_ev": 5.33, "gap_in_r2scan_ev": 4.24, "cells_found_to_trap_one_hole_stably_with_nothing_added_in_hse06": "6 of 6", "level_of_that_hole_above_valence_edge_in_hse06_ev": {"mean": 0.78, "standard_deviation": 0.09, "sites": 6}, "cells_found_to_trap_one_electron_stably_with_nothing_added_in_hse06": "6 of 6", "level_of_that_electron_above_valence_edge_in_hse06_ev": {"mean": 4.6, "standard_deviation": 0.2, "sites": 6}}, "run_times": ["a batch of r²SCAN relaxations in our DFT code, 75 runs (110 atoms): 16 to 935 s each on 16 vCPUs (AMD EPYC, Intel Xeon).", "a batch of HSE06 relaxations in our DFT code, 35 runs (110 atoms): 57 to 2,205 s each on 16 vCPUs (AMD EPYC, Intel Xeon).", "a batch of HSE06 single points in our DFT code, 4 runs (110 atoms): 60 to 111 s each on 16 vCPUs (AMD EPYC)."]}